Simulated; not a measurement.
{"formula": "GdTe2", "space_group": "P4/nmm", "property": "orbital make-up of the electronic states", "method": {"name": "r²SCAN+rVV10, with Löwdin's projections of the states", "program": "our DFT code", "known_error": "In our tests on 61 crystals, our DFT code and VASP agreed within 0.05 eV on a centre and 1 point on a share nine times in ten, but another choice of orbitals often changes a share by 10 to 60% of itself, and typically moves a centre by 0.1 eV, or by 0.3 for an early metal's d and 0.7 for a metal's p."}, "notes": ["Our DFT code projects the states on free atoms' orbitals, made orthogonal by Löwdin's method, and our own script averages over energy, so counts and shares are approximate.", "A shell's centre is the mean energy of the middle 80% of its filled states, over all its element's atoms, and its marks are the means around their 10% and 90% points. Its count includes its share of the bonds, so a formally empty shell has one too.", "r²SCAN puts Gd's filled 4f states about 3 eV too high, and its empty ones too low.", "Energies are from the Fermi level, and states are counted down to −12 eV, or −17 for Gd 5d, Te 5s and Te 5p. A shell may have gaps between its marks, so its centre is a mean and needn't be a level. Weight in a distant band can pull a mark far out, and the centre too.", "Densities of states are of both spins, and are converged to about 5%, except beside narrow peaks and in dips. Those at the Fermi level are averaged over about 0.1 eV, so beside a steep edge they take in its tail.", "The rest of the states lies in shells that aren't named, such as most elements' outer s, or in no orbital, as between the atoms. Most metals' empty p shells aren't projected on, so their neighbours' counts and shares take in part of that weight.", "The d shell of Gd is wide enough to take in part of the neighbours' states, so its weight in the filled states and at the Fermi level can be too high.", "These states are calculated without spin–orbit coupling, which would split Gd 4f and Te 5p."], "caution": "The crystal's structure or ground state is in some doubt; see the notes after the results.", "structure": {"origin_choice": 2, "cell": {"a": 4.439, "c": 8.918}, "sites": [["Gd", "2c", 0.25, 0.25, 0.2715], ["Te", "2a", 0.75, 0.25, 0], ["Te", "2c", 0.25, 0.25, 0.6299]], "relaxed_in": "r²SCAN+rVV10", "starting_structure": "a calculated one from the Materials Project"}, "values": {"filled_shells": {"Gd 5d": {"electrons_per_atom": 2.0, "centre_eV": null, "lower_mark_eV": null, "upper_mark_eV": -1.7}, "Gd 4f": {"electrons_per_atom": 7.1, "centre_eV": -6.21, "lower_mark_eV": -6.3, "upper_mark_eV": -6.2}, "Te 5s": {"electrons_per_atom": 1.8, "centre_eV": -11.65, "lower_mark_eV": -13.3, "upper_mark_eV": -8.8}, "Te 5p": {"electrons_per_atom": 4.4, "centre_eV": -3.31, "lower_mark_eV": -5.6, "upper_mark_eV": -1.4}}, "states_at_the_fermi_level_per_eV_per_atom": 0.2, "mean_states_per_eV_per_atom_in_ranges_from_the_fermi_level": {"−1.5 to 0 eV": 0.26, "−0.3 to 0 eV": 0.16, "0 to 0.3 eV": 0.21, "0 to 1.5 eV": 1.79}, "shares_at_the_fermi_level_percent": {"Te 5p": 65, "Gd 5d": 16, "Gd 4f": 11, "Te 5s": 4, "the rest": 4}, "states_at_the_fermi_level_per_eV_per_atom_of_its_element": {"Gd 5d": 0.097, "Gd 4f": 0.065, "Te 5s": 0.011, "Te 5p": 0.2}}, "ground_state": {"method": "r²SCAN+rVV10", "program": "our DFT code", "energy_above_hull_meV_per_atom": 6, "magnetic_order": "antiferromagnetic", "kind_of_order_is_decided_in_this_method": false}, "notes_on_the_results": {"notes": ["Part of Gd 5d lies far down, among the s bands, which pull its lower mark down to −10.5 eV, and can pull its centre too, which comes out at −3.75 eV, so neither is given as a value.", "Within 1.5 eV of the Fermi level the density of states, per eV and atom and averaged over about 0.1 eV, is highest (9.11) at +0.90 eV. It stays above half of that from +0.78 to +1.03 eV. Within 1.5 eV of the Fermi level it is lowest (0.11) at −0.35 eV.", "The remaining notes are on the crystal's structure and ground state.", "Only estimates put some other structures of this formula higher, so one may still be lower. They rest on stored DFT results in our DFT code's r²SCAN, shifted by a fit to the scale of our DFT code's r²SCAN+rVV10. Only the shift depends on structures that a learned potential relaxed.", "The magnetic order is undecided, since the lowest states are too close to rank with confidence.", "r²SCAN+rVV10 can choose the wrong magnetic order in a metal."]}, "run_times": {"this_property": ["Our DFT code, r²SCAN+rVV10 single point with density of states (12 atoms, 128 k-points, 960-point k-mesh for the density of states, spin-polarised): 3.2 min on 16 vCPUs (AMD EPYC)."]}}